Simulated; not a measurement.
{"formula": "AgAlSe2", "space_group": "I-42d", "property": "relaxed structure and ground state", "method": {"name": "r²SCAN0", "program": "dft", "in_general": "The crystal is relaxed with density functional theory in a plane-wave PAW code, using r²SCAN0, a hybrid of r²SCAN with a quarter of exact exchange, with spin. DFT starts from a learned potential's guess (PET-MAD or PET-OMat) where that lies near the starting structure, and from the starting structure too where the guess goes far. A few collinear magnetic orders are tried wherever a moment survives, and the relaxation keeps the starting symmetry unless such an order lowers it. All this is at 0 K, for perfectly ordered crystals, without zero-point energy, spin–orbit coupling, a Hubbard U or long-range dispersion forces. Here r²SCAN relaxes each crystal first and searches its magnetic orders. r²SCAN0 then relaxes it again on a coarser k-mesh, and its energy is corrected to the usual mesh by the change that r²SCAN shows between the two. In HSE06, where we tested it, that leaves an error of about 2 meV per atom in an insulator, and up to 20 in a metal. Where both functionals give a crystal no moments and a gap of over 0.15 eV, and r²SCAN shows that the coarser mesh displaces its structure, that is corrected in the same way."}, "values": {"volume_Å3_per_atom": 24.48, "density_g_per_cm3": 4.96, "formation_energy_eV_per_atom": -0.859, "band_gap_eV": 3.37, "least_direct_gap_eV": 3.37, "magnetic_order": "none"}, "structure": {"cell": {"a": 6.003, "c": 10.872}, "sites": [["Ag", "4a", 0, 0, 0], ["Al", "4b", 0, 0, 0.5], ["Se", "8d", 0.2899, 0.25, 0.125]], "relaxed_in": "r²SCAN0", "starting_structure": "a measured one from the Crystallography Open Database", "before_relaxation": {"space_group": "I-42d", "cell": {"a": 5.956, "c": 10.75}, "sites": [["Ag", "4a", 0, 0, 0], ["Al", "4b", 0, 0, 0.5], ["Se", "8d", 0.27, 0.25, 0.125]]}}, "measured": ["Measured at an unlisted temperature: a = 5.956 Å and c = 10.750 Å (Hahn et al., Zeitschrift für anorganische und allgemeine Chemie, 1953; COD 1509160). The relaxed volume is 2.7% larger. In the measured cell, the relaxed fractional coordinates put every atom within 0.12 Å of its measured place."], "notes_on_the_results": {"notes": ["Relaxed AgAlSe₂: space group I-42d, 8 atoms in the primitive cell, 24.48 Å³ per atom, 4.96 g/cm³", "Neighbours: Ag has 4 Se at 2.67 Å [AgSe₄ tetrahedron, angles 105 to 119°]. Al has 4 Se at 2.39 Å [AlSe₄ tetrahedron]. Se has 2 Al at 2.39 Å (116° apart) and 2 Ag at 2.67 Å.", "Formation energy: −0.859 eV per atom, from fcc Ag (space group Fm-3m), fcc Al (space group Fm-3m) and trigonal Se (space group P3_121).", "Magnetism: no moments.", "r²SCAN had relaxed the crystal to 24.61 Å³ per atom.", "Band gap (r²SCAN0): 3.37 eV, direct, at Γ. On this structure r²SCAN's gap is 1.85 eV, and direct."]}, "run_times": {"this_calculation": ["r²SCAN single point, 4 runs (8 atoms): from 5 s (32 k-points) to 8 s (200 k-points) on 4 vCPUs (AMD EPYC), summing to 28 s.", "r²SCAN relaxation (8 atoms, 75 k-points, 3 steps): 5 s on 4 vCPUs (AMD EPYC).", "r²SCAN0 relaxation (8 atoms, 32 k-points, 4 steps): 23 s on 16 vCPUs (AMD EPYC).", "r²SCAN single point with band energies, 2 runs (8 atoms, 75 k-points): 6 s (bands at 3 k-points) and 10 s (bands at 49 k-points) on 4 vCPUs (AMD EPYC).", "r²SCAN0 single point with band energies (8 atoms, 75 k-points, bands at 2 k-points): 27 s on 16 vCPUs (AMD EPYC).", "Together these used 17 vCPU-minutes."]}}